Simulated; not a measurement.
{"formula": "Cs2LiAl3F12", "space_group": "R-3m", "property": "point defect", "of": {"defect": "Mg on Al's site"}, "method": {"name": "r²SCAN supercell at one k-point, searched from several starting structures in PBEsol, corrected for its size, and set against HSE06's band edges", "program": "VASP 6.6.1, with our DFT code for the band edges and the permittivity, and pydefect 0.10.1 for the correction", "known_error": "Twenty-four acceptors' levels were 0.26 eV from measured ones on average, and mostly too deep; formation energies were 0.5 eV off for Schottky and Frenkel pairs, nearly all in halides, and a like calculation of neutral oxygen vacancies was 0.8 eV off."}, "notes": ["Charges from +1 to −1 were calculated, in a supercell of 72 atoms whose images lie 9.9 Å apart. There, at one mean-value k-point, away from Γ, VASP relaxed nine defect structures with PBEsol, and then, with r²SCAN, the best at each charge that the defect held. A relaxation stops, often at its first step in the second functional, once it is predicted to gain under 4 meV more in the first or 8 meV in the second, and that gain is counted. One that runs out of steps may have up to 50 meV left. The size correction (after Kumagai and Oba) uses a static permittivity of 5.5 to 8.2 by axis.", "Only the nearest neighbours are listed, so longer bonds may be left out.", "The remaining notes are on the crystal's structure and ground state.", "The gap of a halide in r²SCAN is typically 25 to 35% too narrow, by our tests."], "caution": "Some of these results are doubtful; see the notes after them.", "values": {"stable_charges": null, "transition_levels": null, "formation_energy_with_fermi_level_at_valence_band_top_eV": null, "formation_energy_with_fermi_level_in_mid_gap_eV": null}, "structure": {"cell": {"a": 6.974, "c": 17.488}, "sites": [["Cs", "6c", 0, 0, 0.373], ["Li", "3a", 0, 0, 0], ["Al", "9d", 0.5, 0, 0.5], ["F", "18h", 0.1255, 0.8745, 0.1821], ["F", "18h", 0.1385, 0.8615, 0.9317]], "relaxed_in": "r²SCAN", "starting_structure": "a measured one from the Crystallography Open Database"}, "ground_state": {"method": "r²SCAN", "program": "our DFT code", "energy_above_hull_meV_per_atom": 0, "magnetic_order": "none"}, "notes_on_the_results": {"notes": ["The band edges are HSE06's, by our DFT code, 9.6 eV apart. Aligned by the mean electrostatic potential, HSE06's valence-band top lies 1.13 eV below r²SCAN's, and its conduction-band bottom 0.17 eV above r²SCAN's, whose gap is 8.31 eV with the supercell's settings. Unless it is said below, a deep level stays put while those edges move, so its depth changes by that edge's shift.", "The defect's levels aren't settled, since at a charge of +1 a run didn't finish or didn't settle.", "The study goes on without counting those runs of the defect, so none of the numbers below is settled. As the Fermi level rises through the gap, the defect's charge goes from 0 to −1. (0/−1) lies 3.35 eV above the valence-band top and 6.26 eV below the conduction-band bottom: its hole traps itself on a single F (one with 3 Cs, 1 Li and 1 Mg neighbours). That comes from the closed shell's own orbital, counted from the band edge, which avoids the self-interaction that spreads such a carrier. This level moves with that edge, so HSE06's shift is no part of its depth.", "At a charge of −1, it has 6 F at 1.92 to 1.95 Å, where Al had 6 F at 1.75 to 1.84 Å. At a charge of 0 the defect has the trapped hole. 81% of its orbital is on one F, with 17% on another F nearby. The first F's bond to Li, of 1.91 Å, lengthens by 0.14 Å, its bond to Mg, of 1.92 Å, lengthens by 0.18 Å, and its 3 bonds to Cs, of 2.87 to 3.36 Å, lengthen by between 0.09 and 0.62 Å. The F moves 0.43 Å relative to those neighbours.", "Formation energy, not settled: −1.13 eV with the Fermi level in mid-gap (0.33 eV at the valence-band top and −5.94 eV at the conduction-band bottom), under the conditions of growth that favour the defect most, with chemical potentials, counted from the elements at 0 K, of −9.61 eV for Mg and −12.54 eV for Al, in equilibrium with F₂ gas at 1000 K and 1 bar, solid LiF from the Materials Project, solid Cs₂LiAlF₆ from the Materials Project and solid CsMgAlF₆ from the Materials Project. Where the energy is below zero, the defect would form until it had moved the Fermi level.", "At a charge of 0 the defect can capture an electron from the conduction-band bottom, which frees 6.26 eV. Its luminescence isn't settled, since its levels aren't, so these numbers are only for information. The atoms then move, by 8.0 amu^½ Å in mass-weighted distance, and give 2.41 eV to phonons, so the emission peaks at 3.85 eV. Of that relaxation, 0.66 eV is the correction for the cell's size, mostly for the ions' polarisation beyond it. The motion and its forces are only those within the cell. By the forces that set off that motion, the phonons' mean energy is 53 meV, and so the Huang–Rhys factor is 46. That makes the band 0.84 eV wide at half its height in the cold, and 0.96 eV at 300 K. The two states' parabolas cross 1.5 eV up, which is the classical barrier to capture without light. Any error in HSE06's gap passes into these energies.", "At a charge of +1 at least one starting structure didn't settle, or rearranged the whole cell, and is left out."]}, "run_times": {"this_property": ["Our DFT code, r²SCAN single point (18 atoms, 50 k-points): 7 s on 4 vCPUs (AMD EPYC).", "Our DFT code, HSE06 single point with band energies (18 atoms, 3×3×3 k-mesh, bands at 1 k-point): 25 s on 16 vCPUs (AMD EPYC).", "Our DFT code, r²SCAN single point with band energies (18 atoms, 108 k-points, bands at 4 k-points): 10 s on 4 vCPUs (AMD EPYC).", "Our DFT code, r²SCAN DFPT Γ-point phonons, permittivity and Born charges with their ground state (18 atoms, 50 k-points, further k-points of its own for the field's response): 27 s on 16 vCPUs (AMD EPYC).", "pydefect, finite-size charge corrections, 16 runs: 2 to 3 s each on 4 vCPUs (Intel Xeon), summing to 37 s.", "Its runs, timed or not, include those on the perfect crystal, and any on an element, but not those behind its hull of competing phases."]}}